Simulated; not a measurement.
{"formula": "Rb2SrNp2O7", "space_group": "I4/mmm", "property": "magnetic ground state among collinear orders", "method": {"name": "r²SCAN+U (U = 1 eV on Np)", "program": "dft", "known_error": "Our tests don't give its error for the magnetic order of a compound of Np or Pu, and it can choose the wrong order, or give one to a crystal that really has none."}, "notes": ["The moments are spins alone, and a site's is that within a sphere whose radius is about 0.4 of its atom's shortest bond.", "A label such as O2 counts that element's sites, in the structure's order.", "The values with spin–orbit coupling rest on a further run, with no atom moved and the spins started along c. All the others leave it out. A small change in an actinide's spin doesn't show that the coupling matters little.", "The moments on neptunium are the spins alone, without the orbital moment, which opposes the spin and is usually as large or larger. The real moments on neptunium, and their order, may be quite different, or they may vanish.", "With spin–orbit coupling a gap in r²SCAN+U is usually too narrow, so it needn't be nearer the real one than the gap without."], "caution": "Some of these results are doubtful; see the notes after them.", "values": {"magnetic_order": "antiferromagnetic", "kind_of_order_is_decided_in_this_method": true, "net_moment_μB_per_formula_unit": 0.0, "site_moments_μB": {"Np": [1.74, -1.74], "O2": [0.1, -0.1]}, "with_spin_orbit": {"sizes_of_spin_moments_μB": {"Np": 1.63}}, "without_it_on_the_same_k_points": {"sizes_of_spin_moments_μB": {"Np": 1.74}}, "list_of_orders": [{"order": "spins opposed in all of the Np–Np pairs at 4.22 Å, none at 4.36 Å and none at 7.60 Å", "energy_meV_per_magnetic_atom": -13.2}, {"order": "the ground state's order (spins opposed in all of the Np–Np pairs at 4.22 Å, none at 4.36 Å and all at 7.60 Å)", "energy_meV_per_magnetic_atom": -13.1}, {"order": "spins opposed in all of the Np–Np pairs at 4.22 Å, half at 4.36 Å and half at 7.60 Å", "energy_meV_per_magnetic_atom": -9.7}, {"order": "spins opposed in all of the Np–Np pairs at 4.22 Å, half at 4.36 Å and none at 7.60 Å", "energy_meV_per_magnetic_atom": -9.7}, {"order": "spins opposed in all of the Np–Np pairs at 4.22 Å, all at 4.36 Å and half at 7.60 Å", "energy_meV_per_magnetic_atom": -6.4}, {"order": "parallel spins", "energy_meV_per_magnetic_atom": 0}]}, "structure": {"cell": {"a": 4.358, "c": 22.373}, "sites": [["Rb", "4e", 0, 0, 0.1904], ["Sr", "2a", 0, 0, 0], ["Np", "4e", 0, 0, 0.4057], ["O", "2b", 0, 0, 0.5], ["O", "4e", 0, 0, 0.3178], ["O", "8g", 0, 0.5, 0.0826]], "relaxed_in": "r²SCAN+U (U = 1 eV on Np)", "starting_structure": "a calculated one from the Alexandria database"}, "ground_state": {"method": "r²SCAN+U", "program": "dft", "energy_above_hull_meV_per_atom": 41}, "notes_on_the_results": {"notes": ["By their coarse meshes of k-points, the list's energies can be several meV off.", "Spins are opposed in all of the Np–Np pairs at 4.22 Å and in none at 4.36 Å. The spins form alternating (001) layers, 4.2 to 7.0 Å apart. The pairs that O bridges at over 140° are Np–O–Np at 4.22 Å (180°), all opposed; and Np–O–Np at 4.36 Å (166°), all parallel.", "This is the lowest state found from 13 collinear starts. The list's distances and energies, per Np, are from rougher runs with fewer k-points, on the structure relaxed from parallel spins. With the two compared states relaxed and with the full k-points, this state lies 13.1 meV per Np below parallel spins. The order that is lowest in the list has no final run to set against this one, so the pattern of the opposed spins is in doubt. The list leaves out further states, from −9.7 up.", "An order of the f orbitals strains the crystal by up to 0.3% and shifts atoms by up to 0.05 Å, which is averaged out in the structure that is given.", "The electrons with a U may settle in several states, and this is the lowest that a search found in this cell. The orbitals with a U have less symmetry than the starting structure, and the atoms were free to follow. A run that starts from free atoms' orbitals, with high parallel spins, ends instead in another insulating state. That lies 20 meV per atom above the lowest state that a search of the orbitals finds, with both on a starting guess that a learned potential had relaxed and DFT hadn't."]}}